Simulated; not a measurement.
{"formula": "MgAuZn", "space_group": "P6_3/mmc", "property": "orbital make-up of the electronic states", "method": {"name": "r²SCAN, with Löwdin's projections of the states", "program": "our DFT code", "known_error": "In our tests on 61 crystals, our DFT code and VASP agreed within 0.05 eV on a centre and 1 point on a share nine times in ten, but another choice of orbitals often changes a share by 10 to 60% of itself, and typically moves a centre by 0.1 eV, or by 0.3 for an early metal's d and 0.7 for a metal's p."}, "notes": ["Our DFT code projects the states on free atoms' orbitals, made orthogonal by Löwdin's method, and our own script averages over energy, so counts and shares are approximate.", "A shell's centre is the mean energy of the middle 80% of its filled states, over all its element's atoms, and its marks are the means around their 10% and 90% points. Its count includes its share of the bonds, so a formally empty shell has one too.", "In our tests against measurement (in arXiv:1505.05245 and arXiv:2007.11150), r²SCAN put the d states of Zn and Cd 1.6 to 3.2 eV too high.", "Energies are from the Fermi level, and states are counted down to −12 eV, or −17 for Zn 3d. A shell may have gaps between its marks, so its centre is a mean and needn't be a level. Weight in a distant band can pull a mark far out, and the centre too.", "Densities of states are of both spins, and are converged to about 5%, except beside narrow peaks and in dips. Those at the Fermi level are averaged over about 0.1 eV, so beside a steep edge they take in its tail.", "These states are calculated without spin–orbit coupling, which would split Au 5d."], "caution": "Some of these results are doubtful; see the notes after them.", "structure": {"cell": {"a": 4.463, "c": 5.903}, "sites": [["Mg", "2a", 0, 0, 0], ["Au", "2c", "1/3", "2/3", 0.25], ["Zn", "2d", "1/3", "2/3", 0.75]], "relaxed_in": "r²SCAN", "starting_structure": "a calculated one from the Alexandria database"}, "values": {"filled_shells": {"Au 5d": {"electrons_per_atom": 9.8, "centre_eV": -5.13, "lower_mark_eV": -6.6, "upper_mark_eV": -4.2}, "Zn 3d": {"electrons_per_atom": 10.0, "centre_eV": -7.68, "lower_mark_eV": -7.9, "upper_mark_eV": -6.8}}, "states_at_the_fermi_level_per_eV_per_atom": 0.26, "mean_states_per_eV_per_atom_in_ranges_from_the_fermi_level": {"−1.5 to 0 eV": 0.29, "−0.3 to 0 eV": 0.27, "0 to 0.3 eV": 0.26, "0 to 1.5 eV": 0.23}, "shares_at_the_fermi_level_percent": {"Au 5d": 5, "Zn 3d": 1, "the rest": 94}, "states_at_the_fermi_level_per_eV_per_atom_of_its_element": {"Au 5d": 0.043, "Zn 3d": 0.005}}, "ground_state": {"method": "r²SCAN", "program": "our DFT code", "energy_above_hull_meV_per_atom": 0, "magnetic_order": "none"}, "notes_on_the_results": {"notes": ["Within 1.5 eV of the Fermi level the density of states, per eV and atom and averaged over about 0.1 eV, is highest (0.31) at −1.20 eV. Within 1.5 eV of the Fermi level it is lowest (0.21) at +1.15 eV.", "The rest of the states lies in shells that aren't named, such as most elements' outer s, or in no orbital, as between the atoms. At the Fermi level it is so large that the named shells are a poor description. Most metals' empty p shells aren't projected on, so their neighbours' counts and shares take in part of that weight."]}, "run_times": {"this_property": ["Our DFT code, r²SCAN single point with density of states (6 atoms, 486 k-points, 3,179-point k-mesh for the density of states): 13 s on 4 vCPUs (AMD EPYC)."]}}